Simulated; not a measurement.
{"formula": "Sr2PtO3", "space_group": "Immm", "property": "refractive index and optical absorption", "method": {"name": "r²SCAN by independent particles, moved to HSE06's gap, without excitons, local fields, phonons or spin–orbit coupling", "program": "dft", "known_error": "In our tests on 54 crystals with direct gaps over 1.2 eV, it missed the refractive index measured below the gap by 3% on average, while Abbe numbers were about a quarter too high, and absorption near the edge was often only half the measured."}, "notes": ["The onsets share the error of HSE06's gap. We have no test on such crystals, and in our tests on nine compounds of Pd, Pt or Ir without moments, none an oxide, fluoride or chloride, HSE06 missed the measured gap by 0.3 eV on average, either way.", "Coordinates of k are in the reciprocal axes of the conventional cell."], "caution": "Some of these results are doubtful; see the notes after them.", "structure": {"cell": {"a": 3.579, "b": 4.001, "c": 12.78}, "sites": [["Sr", "4i", 0, 0, 0.3532], ["Pt", "2a", 0, 0, 0], ["O", "2d", 0.5, 0, 0.5], ["O", "4i", 0, 0, 0.1611]], "relaxed_in": "r²SCAN", "starting_structure": "a calculated one, made by putting other elements into a structure from the Materials Project or the Crystallography Open Database and relaxing it with the learned potential PET-OMat"}, "values": {"refractive_index_at_long_wavelengths": 2.15, "electronic_permittivity": 4.63, "refractive_index_at_589_nm": 2.24, "refractive_index_at_589_nm_by_polarisation": {"along a": 2.22, "along b": 2.24, "along c": 2.24}, "birefringence_at_long_wavelengths": 0.036, "birefringence_at_589_nm": 0.019, "abbe_number": null, "onset_of_direct_absorption_at_1_per_μm_eV": 3.22, "onset_above_band_gap_eV": 1.15, "onset_of_direct_absorption_at_10_per_μm_eV": 3.94, "direct_absorption_at_589_nm_per_μm": 0, "efficiency_of_an_ideal_solar_cell_0.5_μm_thick_by_direct_absorption_percent": 2.0}, "ground_state": {"method": "r²SCAN", "program": "dft", "energy_above_hull_meV_per_atom": 22, "magnetic_order": "none"}, "notes_on_the_results": {"notes": ["Every transition is moved up by 1.30 eV, which makes the least direct gap 2.55 eV, as in HSE06. The band gap in HSE06 is 2.06 eV, and without phonons nothing is absorbed between the two.", "The transition across r²SCAN's least direct gap, at the zone-boundary point k = (0, 0, 1), is forbidden or nearly so: its Kane energy 2|p|²/m is under 0.01 eV. No transition at that point up to 3.0 eV higher has a mean Kane energy of 1 eV.", "Direct absorption that is under 1 per μm, but can still matter in a thick piece, begins at the least direct gap of 2.55 eV.", "Some polarisation reaches 1 per μm at 3.20 eV, and at 3.64 eV all of them do, a spread of 0.44 eV. By axis, it is first reached at 3.64 eV along a, 3.20 eV along b and 3.20 eV along c.", "Up to 10 eV, the mean ε₂, smoothed, has peaks of 3.2 at 5.0 eV and 6.6 at 8.1 eV.", "The mean index rises by 0.0730 from 656 to 486 nm, for an Abbe number of 16.9, which doesn't count, since the crystal absorbs at or near those wavelengths.", "Sunlight (AM1.5G) offers 13.2 mA/cm² above the band gap of 2.06 eV, of which a film 500 nm thick on a mirror, with no reflection at its front, absorbs 1.3 by direct transitions. With only the radiative loss of a perfect absorber with that gap, a film's efficiency would be 2.0%. With so indirect a gap a real film also absorbs with a phonon's help, as silicon does, and could be far more efficient. That is as uncertain as the absorption near the edge.", "The shift exceeds the gap that it corrects, so the strength of the absorption near the edge is uncertain. If p, d or f levels of Pt form a band edge, spin–orbit coupling mixes them, which can brighten a weak or forbidden transition, though not one that parity forbids, and can shrink the spread between polarisations.", "Spin–orbit coupling, which is left out, narrows the least direct gap by 0.29 eV, and may move the onsets by as much.", "The remaining notes are on the crystal's structure and ground state.", "The crystal's relaxation began in space group Imm2 with 6 atoms in the primitive cell, and ended within 0.03 Å of the higher symmetry of space group Immm.", "In our tests on compounds of Rh, Ir, Pd, Pt or Au with oxygen or a halogen, so narrow a gap in r²SCAN was typically 45 to 65% narrower than HSE06's, which may itself be too wide."]}, "run_times": {"this_property": ["HSE06 single point with band energies (6 atoms, 243 k-points, bands at 6 k-points): 31 s on 16 vCPUs (AMD EPYC).", "r²SCAN single point with independent-particle optics, 2 runs (6 atoms, 392 k-points): 19 s (1 k-point for the optics, 24 empty bands) and 4.3 min (35 empty bands) on 4 vCPUs (AMD EPYC).", "Together these used 27 vCPU-minutes."]}}